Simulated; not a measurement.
{"formula": "TiNbN2", "space_group": "P4/mmm", "property": "dilute substitutional solute", "of": {"solute": "Al"}, "method": {"name": "r²SCAN supercell, relaxed in a fixed cell and corrected for its strain", "program": "dft", "known_error": "In pure non-magnetic metals, plain r²SCAN missed 22 measured heats of solution by 0.13 eV on average and up to 0.5, 32 changes of volume by 0.6 Å³ and up to 3.8, with transition metals' the worst, and 18 bindings with a vacancy by 0.07 eV and up to 0.2, and all three heats at saturation were 0.3 to 0.7 eV too high; no compound was checked."}, "notes": ["One atom of Al took the place of one of Nb or Ti or N in a supercell of 72 atoms that repeats every 9.7 Å, and the atoms were relaxed in the fixed cell. Each of four unlike sites was calculated.", "No site between the atoms was calculated. Each relaxation kept its starting symmetry, so a lower form with less would have been missed. Zero-point motion and the entropy of vibrations are left out.", "An element's sites are numbered in the order in which the structure lists them."], "caution": "The crystal's structure or ground state is in some doubt; see the notes after the results.", "values": {"replaces": "Nb", "heat_of_solution_from_its_element_eV": -2.02, "chemical_potential_of_the_replaced_atom_for_that_heat_from_its_element_eV": -1.65, "heat_of_solution_at_saturation_eV": 0.21, "change_of_volume_Å3_per_solute_atom": -4.9}, "structure": {"cell": {"a": 3.066, "c": 4.324}, "sites": [["Ti", "1a", 0, 0, 0], ["Nb", "1d", 0.5, 0.5, 0.5], ["N", "1b", 0, 0, 0.5], ["N", "1c", 0.5, 0.5, 0]], "relaxed_in": "r²SCAN", "starting_structure": "an ordered model of a disordered alloy, made by putting other elements into a structure from the Materials Project or the Crystallography Open Database and relaxing it with the learned potential PET-OMat"}, "ground_state": {"method": "r²SCAN", "program": "dft", "energy_above_hull_meV_per_atom": 119, "magnetic_order": "none"}, "notes_on_the_results": {"notes": ["Its heat of solution on Nb is −2.02 eV, counted from fcc Al (space group Fm-3m), so dissolving it gives off heat. That is for the growth of the host that favours the solute most, with a chemical potential, counted from the element at 0 K, of −1.65 eV for Nb, in equilibrium with N₂ gas at 1000 K and 1 bar and solid TiN from the Materials Project. It would be −1.18 eV on Ti, 5.81 eV on N2 and 6.21 eV on N1, in the growth that favours each. So those differences aren't site preferences. In a growth in which the host is poorest in Nb, the Al prefers the site of Nb to that of Ti by 0.85 eV. In a growth in which the host is poorest in Ti, the Al prefers the site of Nb to that of Ti by 0.85 eV. In a growth in which the host is poorest in N, the Al prefers the site of Nb to that of Ti by 0.85 eV. At saturation the heat on Nb is 0.21 eV, with chemical potentials, counted from the elements at 0 K, of −1.07 eV for Al and −0.48 eV for Nb, in equilibrium with solid TiN from the Materials Project and solid AlN from the Materials Project. The higher that is, the less dissolves. The host lies 119 meV per atom above its competing phases, which set the chemical potentials. Its own atoms' are on average that much higher, and one element's may be several times that, which would shift the heats.", "Relaxing moves the nearest atoms: 6 N by 0.13 Å inwards on average. By the cell's stress and the host's bulk modulus, each atom of Al would shrink the crystal by 4.9 Å³, or 49% of a mean atom's volume. For the fixed cell's strain, 0.02 eV has been taken off its energy there. No moment was put on the solute.", "The remaining notes are on the crystal's structure and ground state.", "Another structure of this formula, one from the Materials Project in space group R-3m, lies 20 meV per atom below the crystal."]}, "run_times": {"this_property": ["Choice of a supercell: 6 s on 16 vCPUs (Intel Xeon).", "r²SCAN single point (4 atoms, 3,888 k-points): 26 s on 4 vCPUs (AMD EPYC 9R45).", "r²SCAN single point, 14 runs: from 14 s (4 atoms, 3,888 k-points) to 4.0 min (72 atoms, 6×6×6 k-mesh) on 16 vCPUs (AMD EPYC), summing to 30 min.", "r²SCAN relaxation in a fixed cell, 8 runs (72 atoms, 3×3×3 k-mesh): from 56 s (7 steps) to 2.3 min (15 steps) on 16 vCPUs (AMD EPYC), summing to 11 min.", "Together these used 11 vCPU-hours.", "Its runs, timed or not, include those on the perfect crystal, but not any shared ones behind its elements' energies and its competing phases."]}}